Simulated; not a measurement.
{"formula": "RbKAgI3", "space_group": "P2_1/m", "property": "Bader charges", "method": {"name": "r²SCAN+rVV10, with Bader's analysis of the density", "program": "our DFT code", "known_error": "In our tests on over 100 crystals, our DFT code's and VASP's mean charges of an element differed by 0.01 e in the median, and by about 0.3 e at most, in perchlorates, where our DFT code's match a calculation with all the electrons."}, "notes": ["Sites are numbered by element in the order of the structure's list, and are given only where an element's atoms differ by 0.05 e or more.", "A Bader charge is not an oxidation state: in a salt it's usually smaller, and in an alloy it also counts how the atoms share the space.", "Our own script averages the atoms' charges, and gives any maximum of the density on a bond between two like atoms of a non-metal or metalloid to those atoms.", "The values leave out spin–orbit coupling.", "The remaining notes are on the crystal's structure and ground state.", "r²SCAN+rVV10 puts Cu's and Ag's filled d levels too high, so such a compound's gap is typically 1 to 2 eV too narrow, and can close.", "With spin–orbit coupling a gap in r²SCAN+rVV10 is usually too narrow, so it needn't be nearer the real one than the gap without."], "values": {"mean_charges_e": {"Rb": 0.83, "K": 0.82, "Ag": 0.3, "I": -0.65}, "charges_of_unlike_sites_e": {"I1": -0.68, "I2": -0.82, "I3": -0.45}, "mean_basin_volumes_Å3": {"Rb": 29.6, "K": 22.1, "Ag": 23.4, "I": 54.5}}, "structure": {"cell": {"a": 10.352, "b": 4.701, "c": 10.509, "beta": 103.39}, "sites": [["Rb", "2e", 0.1887, 0.25, 0.2271], ["K", "2e", 0.6607, 0.25, 0.1426], ["Ag", "2e", 0.0715, 0.25, 0.5811], ["I", "2e", 0.0913, 0.25, 0.8561], ["I", "2e", 0.5614, 0.25, 0.8072], ["I", "2e", 0.7877, 0.25, 0.4817]], "relaxed_in": "r²SCAN+rVV10", "starting_structure": "a calculated one from the Alexandria database"}, "ground_state": {"method": "r²SCAN+rVV10", "program": "our DFT code", "energy_above_hull_meV_per_atom": 26, "magnetic_order": "none"}, "notes_on_the_results": {"notes": ["The basins leave out 4% of the cell, where the density is under 0.001 electrons per bohr³."]}, "run_times": {"this_property": ["Our DFT code, r²SCAN+rVV10 single point with Bader charges (12 atoms, 72 k-points): 24 s on 16 vCPUs (Intel Xeon)."]}}